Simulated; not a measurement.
{"formula": "BaIr2O6", "space_group": "R3", "property": "Mössbauer parameters", "of": {"nucleus": "193Ir"}, "method": {"name": "r²SCAN", "program": "dft", "known_error": "These runs use the DFT code's usual PAW data, as the ground state did."}, "notes": ["The hyperfine field rests on the calculated magnetic order, leaves out its orbital and dipolar parts, which can be as large, and isn't given as a value. It has hardly been tested at this nucleus, and may be several times off.", "Spin–orbit coupling is left out, which can move the gradients at and beside Ir. In our tests it moved some heavy elements' by next to nothing, and Bi's in Bi₂Se₃ by over half.", "The gradients are those of the magnetic state, whose order, uneven filling of the orbitals or slight distortion can give a site a gradient or an asymmetry that the structure's symmetry forbids.", "The gradient at Ir depends on how its open d shell is filled, which spin–orbit coupling, left out here, can change. In our tests on four salts of Fe with nearly degenerate d orbitals, the splittings were mostly 1.6 to 3 times too large.", "The remaining notes are on the crystal's structure and ground state.", "Without a U, r²SCAN can turn an insulating oxide or halide with moments into a metal.", "The magnetic orders were compared without spin–orbit coupling, which is strong on Ir, and can change which is lowest.", "r²SCAN can give a metal moments that are too large, or that the real one lacks, and can choose the wrong order."], "caution": "The crystal's structure or ground state is in some doubt; see the notes after the results.", "values": {"sites": {"Ir1": {"isomer_shift_mm_per_s": -0.03, "quadrupole_splitting_mm_per_s": -2.9, "Vzz_1e21_V_per_m2": -18.6, "asymmetry": 0.27, "Vzz_axis": "at 54° to its shortest bond (to O)", "contact_hyperfine_field_T": null}, "Ir2": {"isomer_shift_mm_per_s": -0.1, "quadrupole_splitting_mm_per_s": -3.57, "Vzz_1e21_V_per_m2": -21.8, "asymmetry": 0.61, "Vzz_axis": "at 89° to its shortest bond (to O)", "contact_hyperfine_field_T": null}}, "mean_isomer_shift_mm_per_s": -0.07}, "structure": {"cell": {"a": 13.362, "c": 8.107}, "sites": [["Ba", "9b", 0.089, 0.5469, 0], ["Ir", "9b", 0.0569, 0.6059, 0.5564], ["Ir", "9b", 0.1168, 0.389, 0.6781], ["O", "9b", 0.0018, 0.6401, 0.7638], ["O", "9b", 0.0065, 0.3491, 0.1586], ["O", "9b", 0.0783, 0.2079, 0.0207], ["O", "9b", 0.0876, 0.5448, 0.3555], ["O", "9b", 0.1973, 0.7504, 0.5379], ["O", "9b", 0.2116, 0.7871, 0.8811]], "relaxed_in": "r²SCAN", "starting_structure": "a calculated one from the Materials Project"}, "ground_state": {"method": "r²SCAN", "program": "dft", "energy_above_hull_meV_per_atom": 44, "magnetic_order": "antiferromagnetic"}, "notes_on_the_results": {"notes": ["The parameters are for atoms at rest. Velocities are for the γ ray of 73 keV. The splitting has the sign of eQVzz, for the ground level's tabulated quadrupole moment Q of +751 mb (Stone, IAEA, INDC(NDS)-0833, 2021). A site's number counts its element's sites in the structure's order.", "At Ir1 the calculation gives a contact hyperfine field of size 30.8 T.", "At Ir2 the calculation gives a contact hyperfine field of size 7.3 T.", "By Löwdin's projections in the DFT code, Ir1's d orbitals hold 6.79 electrons, and dxy + dx²−y² − (dxz + dyz)/2 − dz² is −0.20, with z along the axis of Vzz; Ir2's d orbitals hold 6.83 electrons, and dxy + dx²−y² − (dxz + dyz)/2 − dz² is −0.22, with z along the axis of Vzz. These counts move charge from anions to cations, so they compare only between sites with like neighbours, and to about 0.03 electron. A positive imbalance makes Vzz more positive, but uneven p orbitals, which aren't counted, often outweigh it.", "The isomer shift is against Ir metal, from the density at the nucleus by a straight line that is fitted to the measured shifts of 7 sites. So few sites make the known error itself unsure, and five of them are complex ions, which we calculated in salts of our own choice.", "The remaining notes are on the crystal's structure and ground state.", "Another structure of this formula, one from OQMD in space group P-31m, lies 23 meV per atom below the crystal.", "By the formula's charges, its Ir has four 5d electrons, and in an octahedron spin–orbit coupling usually leaves such an ion with no moment (J = 0). So the real crystal may well have no moments on Ir, and no order of them. In our tests K₂OsBr₆ and Ba₂YIrO₆ kept their moments even with the coupling, though both are really non-magnetic (Warzanowski et al., doi:10.1103/PhysRevB.108.125120, 2023; and Hammerath et al., arXiv:1707.06027, 2017)."]}, "run_times": {"this_property": ["r²SCAN single point with electric field gradients (54 atoms, 128 k-points, spin-polarised): 3.9 min on 16 vCPUs (Intel Xeon).", "r²SCAN single point with electric field gradients on a coarser k-mesh as a check (54 atoms, 81 k-points, spin-polarised): 77 s on 16 vCPUs (Intel Xeon).", "r²SCAN single point (54 atoms, 108 k-points, spin-polarised): 4.3 min on 16 vCPUs (AMD EPYC).", "Together these used 2.5 vCPU-hours."]}}